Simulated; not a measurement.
{"defect": "a regular In atom, as a place where a carrier may trap itself", "place": "4.4 Å into the amorphous In₃GaZn₂O₈ from interface 1, amorphous In₃GaZn₂O₈ under amorphous Al₂O₃", "stack": "amorphous Al₂O₃ on amorphous In₃GaZn₂O₈", "series": ["regular sites of one stack as traps, in a stack of amorphous Al₂O₃ on amorphous In₃GaZn₂O₈"], "model": "The clean cell has 270 atoms and is 11.0 × 11.0 Å in the plane. It repeats 15 Å of amorphous In₃GaZn₂O₈ and 12 Å of amorphous Al₂O₃, with no vacuum. The periodic stack has 15 Å of amorphous In₃GaZn₂O₈ and 12 Å of amorphous Al₂O₃, with two abrupt interfaces and no hydrogen. Both glasses were melted and quenched together, with walls to keep their cations from mixing, on the learned potential NEP89, and then annealed on the learned potential PET-MAD, while a restraint kept the layers from polarising along the normal. This one was chosen from 8 that r²SCAN relaxed, by their energies, gaps, built-in fields and odd coordinations. It was quenched as InGaZnO₄, and In then replaced half of the Ga, evenly in depth and on the sites with more neighbours. r²SCAN aged it by keeping whichever of 882 local disturbances lowered it, and relaxed its atoms and its period at a fixed area. The glass rearranged on that replacement, with atoms moving by up to 2.1 Å, so a site may have other neighbours than in the InGaZnO₄ stack. It is one model of many possible local structures.", "method": "Plane-wave PAW DFT in our DFT code, with waves that fade out about a cutoff of 510 eV and end at 561, the one k-point (¼, ¼, ¼) and 0.01 eV of Gaussian smearing. The meta-GGA r²SCAN and the screened hybrid HSE06 each relaxed all the atoms, at a fixed lattice. The learned potential PET-MAD, which knows no charge, relaxed 40 starts near this site and proposed 10 forms. Rough neutral single points, and then the relaxed states' orbitals, suggested which charges could be stable with the Fermi level between about -0.1 and 2.5 eV on HSE06's scale below. No charge past ±4 was tried, nor past ±2 in a cell that differs from the clean one only by an O atom or an added H. r²SCAN relaxed the likeliest forms, and some that were built by rule, with the charge 0 or −1. In each charge that it held, it also relaxed any new form among the lowest two that another learned potential found from those forms and 32 or more distortions. That search had two rounds, whose starts and forms are counted together, repeats included. The second had more and other distortions, and handed up to twice as many forms to r²SCAN. HSE06 relaxed the lowest of them and further starts, with the charge 0 or −1. Each charge's lowest state was then solved again, in every functional, with a free spin and a search for lower electronic states. A charge counts only if it stays at the defect. Its periodic images are removed by this study's own solution of Komsa and Pasquarello's model, with a Gaussian charge and a fitted dipole between layers of calculated permittivity, lined up at the far atoms. As a check, HSE06 relaxed each state again in a cell of twice the area, without that search. A layer's band edges are calculated apart, in the same functional on a k-mesh, and lined up by the potential at its inner atoms. They are the bulk material's, and lack a thin layer's confinement, though a monolayer's are those of the lone sheet. A crystal's have r²SCAN's shift from spin–orbit coupling, which nothing else has, and a glass's lie in the tails of its bands. No energy has vibrations or temperature.", "known_errors": "Against 10 measured levels of dangling bonds at Si and SiC under SiO₂, HSE06 was 0.58 eV off on average (28% of the gap). That failed our check, as it did no better between like cases than predicting no change. On Si its +1/0 levels were on average 0.31 eV too low (28%), and its 0/−1 levels 0.13 eV too high (12%). On SiC those of a C adatom over a second-layer C, which may not be the measured centre, were 2.01 eV too high (62%). Against 46 measured levels of main-group defects in bulk crystals, placed in the middle of such stacks' channels, HSE06 gave a value for 43, and was 0.13 eV off on average (7% of the gap). That missed our marks, but beat predicting no change between like cases. Against 24 measured levels of transition metals placed likewise, HSE06 was 0.18 eV off on average (13% of the gap). That passed our check. Against 9 measured levels in insulators, which are less surely assigned, HSE06 gave a value for 7, and was 0.54 eV off on average (8% of the insulator's calculated gap), mostly too low. That missed our marks, but beat predicting no change between like cases. Against 36 measured valence offsets at insulators, HSE06 was 0.73 eV off on average (36% of their size), mostly too low. That missed our marks, but beat predicting no change between like cases. HSE06's isotropic hyperfine couplings were a median of 22% from 9 measured ones. That missed our marks, but beat predicting no change between like cases. A 4×4 k-mesh moved r²SCAN's formation energies of seven defects by up to 0.03 eV (about 1%) in a stack on Si that is 12 Å wide, and a Si vacancy's by 0.18 eV (about 5%) in one of 11 Å. The search for forms had one round unless the method says two, and it can miss a lower one, above all in a glass. After one round, a harder search put some charge over 0.1 eV lower in r²SCAN in 18 of 70 random defects, by 0.55 eV on average (19% of those formation energies) and up to 1.3. After two, a third round did so in 8 of 50 others, by 0.47 eV on average (23% of those formation energies) and up to 1.0. A state with fewer than two unpaired electrons had our DFT code's light search for lower electronic states, and its standard one lowered none of 180 such states. In 139 defects, VASP's r²SCAN levels on the same structures differed by 0.02 eV on average (0.8% of the first layer's HSE06 gap).", "notes": ["The clean stack has this site as it stands, so the formation energies are only those of charging or reshaping it.", "None of the other charges that were tried gave HSE06 a deep level in that range. This cell can't show a shallow level.", "In HSE06 the valence band of amorphous Al₂O₃ reaches into the gap of amorphous In₃GaZn₂O₈, to 0.14 eV, so a level or a Fermi level under that lies in that band."], "conventions": "Edges, levels and orbitals count from each functional's own valence edge of amorphous In₃GaZn₂O₈, where that layer comes nearest to the defect. A formation energy has the Fermi level there. Atoms keep their numbers in the clean stack. The near atoms' places count from the defect's centre, with z across the layers. Each is at its periodic image nearest that, so a bond may cross the cell's edge. An IAO charge is an atom's charge in our DFT code's intrinsic atomic orbitals.", "the_site_in_the_clean_stack_in_HSE06": {"atoms": [{"atom": "In39", "bonds_angstrom": ["O 2.026", "O 2.059", "O 2.132", "O 2.169"], "bond_angles_degrees": [81.5, 91.4, 100.8, 106.1, 119.9, 145.2], "iao_charge": 1.26}]}, "band_edges_eV": {"HSE06": {"amorphous In₃GaZn₂O₈": {"valence": 0.0, "conduction": 2.26}, "amorphous Al₂O₃": {"valence": 0.14, "conduction": 5.58}}, "HISS": {"amorphous In₃GaZn₂O₈": {"valence": 0.0, "conduction": 3.19}, "amorphous Al₂O₃": {"valence": 0.05, "conduction": 6.56}}, "TASK": {"amorphous In₃GaZn₂O₈": {"valence": 0.0, "conduction": 2.07}, "amorphous Al₂O₃": {"valence": 0.03, "conduction": 6.14}}, "r²SCAN": {"amorphous In₃GaZn₂O₈": {"valence": 0.0, "conduction": 1.18}, "amorphous Al₂O₃": {"valence": 0.14, "conduction": 4.51}}}, "lowest held charges as the Fermi level rises through the gap of amorphous In₃GaZn₂O₈": {"HSE06": ["0"], "HISS": ["0"], "TASK": ["0"], "r²SCAN": ["0"]}, "charge_states": [{"charge": "0", "formation_energy_eV": {"HSE06": 0.0, "HISS": 0.0, "r²SCAN": 0.0}, "in_HSE06": {"net_spin_moment_mu_B": 0, "atoms": [{"atom": "In39", "bonds_angstrom": {"O218": 2.026, "O261": 2.059, "O102": 2.132, "O70": 2.169}, "bond_angles_degrees": [81.5, 91.3, 100.8, 106.1, 119.9, 145.2], "iao_charge": 1.26, "iao_charge_in_the_clean_stack": 1.26}], "largest_move_of_a_host_atom_angstrom": {"within 5 Å": 0.0, "beyond": 0.0}, "included_correction_for_periodic_images_eV": 0.0, "near_atoms_angstrom": {"In39": [0.0, 0.0, 0.0], "O218": [1.62, 1.2, 0.14], "O261": [-0.9, 0.46, -1.79], "O102": [0.56, -1.57, 1.33], "O70": [-1.3, 1.59, 0.69], "O72": [0.92, -1.96, -1.41], "Ga2": [0.87, -3.03, 0.15], "O104": [-3.19, -0.93, -0.02], "Zn53": [3.28, 0.35, 0.47], "In31": [-0.07, 2.89, 1.69], "In36": [-1.49, 2.68, -1.35], "O117": [0.76, 1.33, 3.11], "O242": [1.33, 1.94, -2.7], "In29": [-2.82, -0.34, -2.19], "Ga1": [2.67, -1.63, -1.97], "Zn43": [-3.32, 1.56, 0.73], "In30": [2.1, 2.91, -1.08]}}, "change of HSE06's formation energy in a cell of twice the area, eV": 0.0}], "charges_tried_and_not_held": {"HSE06": {"−1": "an electron lay in the stack's own empty states, wholly or in part"}, "r²SCAN": {"−1": "an electron lay in the stack's own empty states, wholly or in part"}}, "run_times": ["r²SCAN relaxation in our DFT code (270 atoms): 64 s on 16 vCPUs (AMD EPYC).", "search of the defect's forms with the learned potential PET-MAD, 2 runs (270 atoms): 168 to 302 s each on 16 vCPUs (AMD EPYC).", "r²SCAN single point with a search for lower states in our DFT code (270 atoms): 129 s on 16 vCPUs (AMD EPYC).", "r²SCAN rough single points on the proposed forms in our DFT code, 2 runs (270 atoms): 39 to 230 s each on 16 vCPUs (AMD EPYC 9755, Intel Xeon 6975P-C).", "r²SCAN relaxation in our DFT code, 4 runs (270 atoms): 11 to 18 s each on one H100.", "relaxations with a learned potential, and not DFT, 2 runs (270 atoms): 8 to 15 s each on one shared H100.", "r²SCAN single point with a search for lower states in our DFT code (270 atoms): 15 s on one H100.", "HSE06 relaxation in our DFT code, 2 runs (270 to 540 atoms): 25 to 32 s each on one H200.", "HSE06 single point with a search for lower states in our DFT code (270 atoms): 598 s on 32 vCPUs (AMD EPYC).", "HSE06 relaxation in our DFT code, 3 runs (270 to 540 atoms): 19 to 35 s each on one H100.", "HSE06 single point with a search for lower states in our DFT code (270 atoms): 38 s on one H100.", "HISS single point with a search for lower states in our DFT code (270 atoms): 51 s on one H100.", "HISS single point with a search for lower states in our DFT code (270 atoms): 909 s on 32 vCPUs (Intel Xeon).", "TASK single point with a search for lower states in our DFT code (270 atoms): 13 s on one H100.", "TASK single point with a search for lower states in our DFT code (270 atoms): 136 s on 16 vCPUs (AMD EPYC)."]}